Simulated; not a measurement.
{"formula": "CoGa2O4", "space_group": "Imma", "property": "electric field gradients and quadrupole couplings", "method": {"name": "r²SCAN+U (U = 2.3 eV on Co)", "program": "dft", "known_error": "In our tests on 74 crystals, none a known magnet or with a U, 83 quadrupole couplings lay typically 10% from the measured ones, but small ones can be far off, and in four salts with nearly degenerate d orbitals Fe's Mössbauer splittings were mostly 1.6 to 3 times too large."}, "notes": ["The gradients are for atoms at rest. Vzz is the tensor's principal value of largest size. A coupling is the size of eQVzz/h, for the isotope's tabulated quadrupole moment Q (Stone, IAEA, INDC(NDS)-0833, 2021). A site's number counts its element's sites in the structure's order.", "The gradients are those of the magnetic state, whose order, uneven filling of the orbitals or slight distortion can give a site a gradient or an asymmetry that the structure's symmetry forbids. Where it makes a site's atoms differ, the largest is given. An NQR line leaves out the hyperfine field of that order, which would split it.", "The remaining notes are on the crystal's structure and ground state.", "In our tests on oxides, the gap in r²SCAN with a U missed measured ones by 0.5 eV on average, and was about as often too wide as too narrow.", "r²SCAN+U can choose the wrong magnetic order, or give one to a crystal that really has none."], "caution": "The crystal's structure or ground state is in some doubt; see the notes after the results.", "values": {"sites": {"Co": {"Vzz_1e21_V_per_m2": 10.8, "asymmetry": 0.78, "isotope": "59Co", "quadrupole_coupling_size_MHz": 109, "highest_NQR_line_MHz": 21.9}, "Ga1": {"Vzz_1e21_V_per_m2": -3.32, "asymmetry": 0.09, "Vzz_axis": "at 17° to its shortest bond (to O)", "isotope": "69Ga", "quadrupole_coupling_size_MHz": 13.7, "highest_NQR_line_MHz": 6.86}, "Ga2": {"Vzz_1e21_V_per_m2": 1.29, "asymmetry": 0.13, "Vzz_axis": "along a", "isotope": "69Ga", "quadrupole_coupling_size_MHz": 5.32, "highest_NQR_line_MHz": 2.67}, "O1": {"Vzz_1e21_V_per_m2": 6.98, "asymmetry": 0.45, "isotope": "17O", "quadrupole_coupling_size_MHz": 4.32, "highest_NQR_line_MHz": 1.25}, "O2": {"Vzz_1e21_V_per_m2": 6.51, "asymmetry": 0.69, "isotope": "17O", "quadrupole_coupling_size_MHz": 4.03, "highest_NQR_line_MHz": 1.12}}}, "structure": {"cell": {"a": 5.794, "b": 5.936, "c": 8.355}, "sites": [["Co", "4c", 0.25, 0.25, 0.25], ["Ga", "4a", 0, 0, 0], ["Ga", "4e", 0, 0.25, 0.6345], ["O", "8h", 0, 0.0043, 0.235], ["O", "8i", 0.2349, 0.25, 0.9978]], "relaxed_in": "r²SCAN+U (U = 2.3 eV on Co)", "starting_structure": "a calculated one from the Alexandria database"}, "ground_state": {"method": "r²SCAN+U", "program": "dft", "energy_above_hull_meV_per_atom": 22, "magnetic_order": "antiferromagnetic"}, "notes_on_the_results": {"notes": ["By Löwdin's projections, Ga1's p orbital along the axis of Vzz holds 0.44 electrons, and the two across it 0.44 each on average; Ga2's p orbital along the axis of Vzz holds 0.42 electrons, and the two across it 0.42 each on average. These counts move charge from anions to cations, so they compare only between sites with like neighbours, and to about 0.03 electron. In our tests an imbalance of under 0.2 electron followed the gradient poorly.", "The remaining notes are on the crystal's structure and ground state.", "The crystal lies 22 meV per atom above another structure of this formula, one from the Materials Project in space group Fd-3m.", "The electrons with a U may settle in several states, and this is the lowest that a search found in this cell."]}, "run_times": {"this_property": ["r²SCAN+U single point with electric field gradients (28 atoms, 150 k-points, spin-polarised): 42 s on 16 vCPUs (AMD EPYC).", "r²SCAN+U single point (28 atoms, 150 k-points, spin-polarised): 55 s on 16 vCPUs (AMD EPYC).", "Together these used 26 vCPU-minutes."]}}